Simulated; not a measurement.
{"formula": "CsHgF6", "space_group": "C2/m", "property": "magnetic ground state among collinear orders", "method": {"name": "r²SCAN", "program": "dft", "known_error": "On insulators without a U in our tests, it told rightly whether a magnet has a net moment or is an antiferromagnet in 124 of 135, missed measured ordered moments by 0.4 μB on average, and gave an order to 9 of 22 that really have none. Its competing phases and elements may have used any of our builds. Put on one zero, their energies agreed within 0.13 meV per atom in nine of ten, but about one magnetic run in fifty ended in another state."}, "notes": ["The moments are spins alone, and a site's is that within a sphere whose radius is about 0.4 of its atom's shortest bond.", "A label such as F2 counts that element's sites, in the structure's order.", "The values with spin–orbit coupling rest on a further run, with no atom moved and the spins started along c. All the others leave it out."], "caution": "Some of these results are doubtful; see the notes after them.", "structure": {"cell": {"a": 9.315, "b": 6.014, "c": 6.617, "beta": 120.87}, "sites": [["Cs", "2a", 0, 0, 0], ["Hg", "2d", 0, 0.5, 0.5], ["F", "4i", 0.3483, 0, 0.6132], ["F", "8j", 0.1418, 0.2672, 0.7433]], "relaxed_in": "r²SCAN", "starting_structure": "a calculated one from the Alexandria database"}, "values": {"magnetic_order": "antiferromagnetic", "kind_of_order_is_decided_in_this_method": true, "net_moment_μB_per_formula_unit": 0.0, "site_moments_μB": {"Hg": [0.24, -0.24], "F2": [0.19, -0.19]}, "with_spin_orbit": {"sizes_of_spin_moments_μB": {"Hg": 0.24, "F": {"from": 0.01, "to": 0.19}}}, "without_it_on_the_same_k_points": {"sizes_of_spin_moments_μB": {"Hg": 0.24, "F": {"from": 0.01, "to": 0.19}}}, "list_of_orders": [{"order": "the ground state's order (spins opposed in half of the Hg–Hg pairs at 5.54 Å, half at 6.55 Å and all at 6.62 Å)", "energy_meV_per_magnetic_atom": -2.2}, {"order": "spins opposed in half of the Hg–Hg pairs at 5.54 Å, half at 6.55 Å and none at 6.62 Å", "energy_meV_per_magnetic_atom": -2.2}, {"order": "spins opposed in none of the Hg–Hg pairs at 5.54 Å, all at 6.55 Å and all at 6.62 Å", "energy_meV_per_magnetic_atom": -0.8}, {"order": "spins opposed in all of the Hg–Hg pairs at 5.54 Å, all at 6.55 Å and none at 6.62 Å", "energy_meV_per_magnetic_atom": 0.0}, {"order": "parallel spins", "energy_meV_per_magnetic_atom": 0}]}, "ground_state": {"method": "r²SCAN", "program": "dft", "energy_above_hull_meV_per_atom": 54}, "notes_on_the_results": {"notes": ["By their coarse meshes of k-points, the list's energies can be several meV off.", "Spins are opposed in half of the Hg–Hg pairs at 5.54 Å and in all at 6.01 Å. The spins form alternating (1 1 −1) layers, 4.4 Å apart.", "This is the lowest state found from 11 collinear starts. The list's distances and energies, per Hg, are from rougher runs with fewer k-points, on the structure relaxed from parallel spins. With the full k-points, and relaxed only where that promised a gain, this state lies 2.2 meV per Hg below parallel spins. Relaxing this order promised next to no gain, so its structure is the one to which the parallel start relaxed. The list leaves out further states, from +0.2 up.", "In r²SCAN, a gap as narrow as this crystal's is often half the real one, or less."]}}